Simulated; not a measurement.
{"formula": "Rh2O3", "space_group": "Pbcn", "property": "point defect", "of": {"defect": "interstitial O"}, "method": {"name": "HSE06 supercell at one k-point, with the atoms held where r²SCAN left them after a search in PBEsol, and corrected for its size", "program": "VASP 6.6.1, with our DFT code for the band gap and the permittivities, and pydefect 0.10.1 for the correction"}, "notes": ["Charges from +2 to −2 were calculated, in a supercell of 80 atoms whose images lie 10.4 Å apart. There, at one mean-value k-point, away from Γ, VASP relaxed 23 defect structures with PBEsol, and then, with r²SCAN, the best at each charge that the defect held. A relaxation stops, often at its first step in the second functional, once it is predicted to gain under 4 meV more in the first or 8 meV in the second, and that gain is counted. One that runs out of steps may have up to 50 meV left. The size correction (after Kumagai and Oba) uses a static permittivity of 15.7 to 18.1 by axis.", "Only its likeliest places were calculated, so a lower one may have been missed. Only the nearest neighbours are listed, so longer bonds may be left out.", "In such a compound of Rh, HSE06's gap may be too wide as well as too narrow, and the levels' depths err with it.", "The remaining notes are on the crystal's structure and ground state.", "The measured crystal that matches it was made under high pressure, and may be only metastable at normal pressure."], "caution": "Some of these results are doubtful; see the notes after them.", "values": {"host_band_gap_eV": 2.54, "stable_charges": [0], "transition_levels": []}, "structure": {"cell": {"a": 7.265, "b": 5.183, "c": 5.389}, "sites": [["Rh", "8d", 0.1063, 0.2497, 0.0308], ["O", "4c", 0, 0.5511, 0.25], ["O", "8d", 0.1512, 0.1062, 0.3872]], "relaxed_in": "r²SCAN", "starting_structure": "a measured one from the Crystallography Open Database"}, "ground_state": {"method": "r²SCAN", "program": "our DFT code", "energy_above_hull_meV_per_atom": 0, "magnetic_order": "none"}, "notes_on_the_results": {"notes": ["VASP then ran HSE06 on five of the defect's structures and on the perfect cell, with the atoms held. Those are the states that were stable in r²SCAN or might become so, and the hybrid hasn't tested any other charge. The valence-band top is the perfect cell's highest level, moved by r²SCAN's step from its k-point to the true top, and the gap of 2.5 eV is HSE06's by our DFT code.", "The defect is neutral at every Fermi level, with no level found in the gap. No positive state was found to be stable in the gap. No negative state was found to be stable in the gap (though the crossing (0/−2) lies only 0.09 eV inside the conduction band).", "Counting from the valence-band top, the study from r²SCAN's energies, in the same gap, has (+2/0) at 0.77 eV; (0/−2) at 2.36 eV.", "At a charge of 0, it has 1 O at 1.43 Å.", "At a charge of 0, HSE06 leaves a force of 1.6 eV/Å, net of any in the perfect cell, on an atom, so that state might gain up to some tenths of an eV by relaxing.", "Not every starting structure settled in the search for a distortion that traps a hole at a charge of −2, so a lower state at a charge of −1 may have been missed.", "The remaining notes are on the crystal's structure and ground state.", "In our tests on compounds of Rh, Ir, Pd, Pt or Au with oxygen or a halogen, so narrow a gap in r²SCAN was typically 45 to 65% narrower than HSE06's, which may itself be too wide."], "on_the_method": {"known_error": "This sort of defect wasn't checked systematically, but donors' levels deeper than 0.1 eV were 0.3 eV from measured ones on average, and anion vacancies' 0.5 eV."}}, "run_times": {"this_property": ["Our DFT code, r²SCAN single point (20 atoms, 54 k-points): 7 s on 4 vCPUs (AMD EPYC).", "Our DFT code, HSE06 single point with band energies (20 atoms, 90 k-points, bands at 4 k-points): 3.0 min on 16 vCPUs (AMD EPYC).", "Our DFT code, r²SCAN single point with band energies (20 atoms, 96 k-points, bands at 4 k-points): 13 s on 4 vCPUs (AMD EPYC).", "Our DFT code, r²SCAN DFPT Γ-point phonons, permittivity and Born charges with their ground state (20 atoms, 120 k-points, further k-points of its own for the field's response): 73 s on 16 vCPUs (AMD EPYC).", "pydefect, finite-size charge corrections, 23 runs: 2 to 4 s each on 4 vCPUs (AMD EPYC), summing to 54 s.", "Its runs, timed or not, include those on the perfect crystal, and the semilocal search for the defect's structures."]}}